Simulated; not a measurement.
{"formula": "SbAs2", "space_group": "C2/m", "property": "Mössbauer parameters", "of": {"nucleus": "121Sb"}, "method": {"name": "r²SCAN+rVV10", "program": "dft", "known_error": "In our tests its isomer shifts missed 16 measured ones by 0.5 mm/s on average, and its quadrupole couplings missed 83 measured ones of various elements, three of them Sb's, by 10% in the median."}, "notes": ["The parameters are for atoms at rest. Velocities are for the γ ray of 37.13 keV. The coupling is eQVzz, for the ground level's tabulated quadrupole moment Q of −543 mb (Stone, IAEA, INDC(NDS)-0833, 2021).", "The isomer shift is against InSb, from the density at the nucleus by a straight line that is fitted to the measured shifts of 16 sites. In our tests that line put InSb itself at +0.47 mm/s, and not at zero. How well it ranks similar crystals hasn't been tested.", "Spin–orbit coupling is left out, which can move the gradients at and beside Sb. In our tests it moved some heavy elements' by next to nothing, and Bi's in Bi₂Se₃ by over half."], "values": {"sites": {"Sb": {"isomer_shift_mm_per_s": -3.08, "quadrupole_coupling_mm_per_s": 5.78, "Vzz_1e21_V_per_m2": -13.2, "asymmetry": 0.7, "Vzz_axis": "at 62° to its shortest bond (to As)"}}}, "structure": {"cell": {"a": 11.931, "b": 3.426, "c": 8.688, "beta": 112.83}, "sites": [["Sb", "4i", 0.0657, 0, 0.1761], ["As", "4i", 0.1451, 0, 0.7815], ["As", "4i", 0.3875, 0, 0.431]], "relaxed_in": "r²SCAN+rVV10", "starting_structure": "a calculated one from the Alexandria database"}, "ground_state": {"method": "r²SCAN+rVV10", "program": "dft", "energy_above_hull_meV_per_atom": 91, "magnetic_order": "none"}, "notes_on_the_results": {"notes": ["By Löwdin's projections, Sb's valence shell holds 1.83 s and 3.05 p electrons, of which the p orbital along the axis of Vzz holds 1.07 electrons, and the two across it 0.99 each on average. These counts move charge from anions to cations, so they compare only between sites with like neighbours, and to about 0.03 electron. In our tests an imbalance of under 0.2 electron followed the gradient poorly. In a few test crystals an s electron was worth about −19 mm/s of shift, and a p electron +1.", "The remaining notes are on the crystal's structure and ground state.", "Another structure of this formula, one from Alexandria in space group C2/m too but with its atoms arranged differently, lies 48 meV per atom below the crystal."]}, "run_times": {"this_property": ["r²SCAN+rVV10 single point with electric field gradients, 2 runs (6 atoms): 13 s (1,152 k-points) and 32 s (2,904 k-points) on 16 vCPUs (Intel Xeon).", "r²SCAN+rVV10 single point (6 atoms, 600 k-points): 15 s on 16 vCPUs (Intel Xeon).", "Together these used 16 vCPU-minutes."]}}